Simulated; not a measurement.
{"formula": "MgZrAl", "space_group": "P-62m", "property": "orbital make-up of the electronic states", "method": {"name": "r²SCAN, with Löwdin's projections of the states", "program": "our DFT code", "known_error": "In our tests on 61 crystals, our DFT code and VASP agreed within 0.05 eV on a centre and 1 point on a share nine times in ten, but another choice of orbitals often changes a share by 10 to 60% of itself, and typically moves a centre by 0.1 eV, or by 0.3 for an early metal's d and 0.7 for a metal's p."}, "notes": ["Our DFT code projects the states on free atoms' orbitals, made orthogonal by Löwdin's method, and our own script averages over energy, so counts and shares are approximate.", "A shell's centre is the mean energy of the middle 80% of its filled states, over all its element's atoms, and its marks are the means around their 10% and 90% points. Its count includes its share of the bonds, so a formally empty shell has one too.", "Energies are from the Fermi level, and states are counted down to −17 eV. A shell may have gaps between its marks, so its centre is a mean and needn't be a level. Weight in a distant band can pull a mark far out, and the centre too.", "Densities of states are of both spins, and are converged to about 5%, except beside narrow peaks and in dips. Those at the Fermi level are averaged over about 0.1 eV, so beside a steep edge they take in its tail.", "The rest of the states lies in shells that aren't named, such as most elements' outer s, or in no orbital, as between the atoms. Most metals' empty p shells aren't projected on, so their neighbours' counts and shares take in part of that weight."], "structure": {"cell": {"a": 7.896, "c": 3.313}, "sites": [["Mg", "3f", 0.286, 0, 0], ["Zr", "3g", 0.6196, 0, 0.5], ["Al", "1b", 0, 0, 0.5], ["Al", "2c", "1/3", "2/3", 0]], "relaxed_in": "r²SCAN", "starting_structure": "a calculated one from the Alexandria database"}, "values": {"filled_shells": {"Zr 4d": {"electrons_per_atom": 3.4, "centre_eV": -1.48, "lower_mark_eV": -4.1, "upper_mark_eV": -0.3}, "Al 3p": {"electrons_per_atom": 2.7, "centre_eV": -2.36, "lower_mark_eV": -4.9, "upper_mark_eV": -0.9}}, "states_at_the_fermi_level_per_eV_per_atom": 0.58, "mean_states_per_eV_per_atom_in_ranges_from_the_fermi_level": {"−1.5 to 0 eV": 0.68, "−0.3 to 0 eV": 0.54, "0 to 0.3 eV": 0.39, "0 to 1.5 eV": 0.57}, "shares_at_the_fermi_level_percent": {"Zr 4d": 74, "Al 3p": 10, "the rest": 16}, "states_at_the_fermi_level_per_eV_per_atom_of_its_element": {"Zr 4d": 1.3, "Al 3p": 0.18}}, "ground_state": {"method": "r²SCAN", "program": "our DFT code", "energy_above_hull_meV_per_atom": 113, "magnetic_order": "none"}, "notes_on_the_results": {"notes": ["Within 1.5 eV of the Fermi level the density of states, per eV and atom and averaged over about 0.1 eV, is highest (0.97) at the lower end of that range. Within 1.5 eV of the Fermi level it is lowest (0.36) at +0.20 eV."]}, "run_times": {"this_property": ["Our DFT code, r²SCAN single point with density of states (9 atoms, 275 k-points, 2,000-point k-mesh for the density of states): 20 s on 16 vCPUs (Intel Xeon)."]}}